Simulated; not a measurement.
{"formula": "AlF3", "space_group": "Pm-3m", "property": "vacancy", "of": {"defect": "Al vacancy", "charge": 0}, "method": {"name": "r²SCAN supercell, relaxed in a fixed cell", "program": "dft", "known_error": "In 25 pure metals the vacancy's energy was 0.3 eV from the measured one on average and up to 1.1 eV off, and five vacancies other than O's in compounds with a gap were 0.2 to 1.1 eV too low; no alloy or metallic compound was checked, and of magnetic compounds only two oxides, whose O vacancies were 0.3 and 0.9 eV too high."}, "notes": ["Those differ slightly, which adds to the error of any difference between the runs, and can by itself fail a check.", "It is in a supercell of 64 atoms that repeats every 10.2 Å.", "In the compound the chemical potential of Al is at most its element's, and wherever it is lower, the vacancy costs less by as much.", "Only the neutral defect was calculated, though in a crystal with a gap a charged one may cost less.", "The remaining notes are on the crystal's structure and ground state.", "A real form can lie above another if it is made at high pressure or temperature. DFT can also misrank two forms, as r²SCAN puts rutile above anatase, and hcp Co above bcc.", "The gap of a halide in r²SCAN is typically 25 to 35% too narrow, by our tests."], "caution": "Some of these results are doubtful; see the notes after them.", "values": {"formation_energy_with_its_atom_put_in_its_element_eV": 19.67, "element_as": "fcc Al (space group Fm-3m)", "change_of_net_moment_muB": 3.0}, "structure": {"cell": {"a": 3.596}, "sites": [["Al", "1a", 0, 0, 0], ["F", "3d", 0.5, 0, 0]], "relaxed_in": "r²SCAN", "starting_structure": "a calculated one from the Materials Project"}, "ground_state": {"method": "r²SCAN", "program": "dft", "energy_above_hull_meV_per_atom": 10, "magnetic_order": "none"}, "notes_on_the_results": {"notes": ["Relaxing moves the nearest atoms: 6 F by under 0.01 Å on average.", "The crystal's gap in r²SCAN is 8.66 eV, and the vacancy leaves 2.0 electrons in it, about 0.4 eV above the valence band, and 3.0 empty states in it, about 1.0 eV above the valence band. Further filled levels lie up to about 0.3 eV above the valence band.", "Many real oxides, nitrides and halides trap a hole on one or two anions beside a cation's vacancy, and a functional without exact exchange tends to spread it. So such a vacancy's empty levels may lie much deeper in the gap, and nothing here shows that it is a shallow acceptor.", "The vacancy is set against the supercell relaxed without it, which lies 0.13 eV under the undistorted crystal. A learned potential (PET-OMat) finds the crystal itself ready to distort, as DFT does, so DFT started from the undistorted crystal. There was no general search for other minima, and one may be lower. Two further starting structures for DFT had a new bond between two of the vacancy's anions. One of those gave the lowest form, though those anions moved apart again. Its lead over the other forms may include the crystal's own gain. Also relaxed: the same site from the undistorted crystal, 0.14 eV higher (its largest move is Al's 0.00 Å and its highest filled level lies about 0.4 eV above the valence band).", "The remaining notes are on the crystal's structure and ground state.", "The crystal's relaxation began in space group P321 with 12 atoms in the primitive cell, and ended within 0.03 Å of the higher symmetry of space group Pm-3m.", "The crystal lies 10 meV per atom above another structure of this formula, a measured one (COD 1000467) in space group R-3c."]}, "run_times": {"this_property": ["The learned potential PET-OMat, relaxations of a supercell with a vacancy (63 atoms, 1 defect position): 42 s on 16 vCPUs (Intel Xeon).", "r²SCAN relaxation in a fixed cell, 8 runs (2×2×2 k-mesh): from 10 s (63 atoms, 5 steps) to 33 s (63 atoms, spin-polarised, 7 steps) on 16 vCPUs (AMD EPYC), summing to 2.7 min.", "r²SCAN single point, 6 runs: from 4 s (4 atoms, 128 k-points) to 31 s (63 atoms, 2×2×2 k-mesh, spin-polarised) on 4 vCPUs (AMD EPYC), summing to 2.0 min.", "r²SCAN single point, 10 runs: from 12 s to 36 s (both of those: 63 atoms, 3×3×3 k-mesh, spin-polarised) on 16 vCPUs (AMD EPYC), summing to 4.3 min.", "r²SCAN single point, 2 runs (63 atoms, 2×2×2 k-mesh, spin-polarised): 2.5 to 12 min each on 16 vCPUs (AMD EPYC).", "Together these used 6.1 vCPU-hours.", "Its runs, timed or not, include those on the perfect crystal, but not any shared ones behind its element's energy."]}}